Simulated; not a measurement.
{"formula": "Ca3Cu2", "space_group": "Cmc2_1", "property": "electric field gradients and quadrupole couplings", "method": {"name": "r²SCAN+rVV10", "program": "dft", "known_error": "In our tests on 74 crystals, 83 quadrupole couplings of various elements lay typically 10% from the measured ones, and within 25% four times in five, though small ones can be far off."}, "notes": ["The gradients are for atoms at rest. Vzz is the tensor's principal value of largest size. A coupling is the size of eQVzz/h, for the isotope's tabulated quadrupole moment Q (Stone, IAEA, INDC(NDS)-0833, 2021). A site's number counts its element's sites in the structure's order."], "caution": "Some of these results are doubtful; see the notes after them.", "values": {"sites": {"Ca1": {"Vzz_1e21_V_per_m2": -1.83, "asymmetry": 1.0, "isotope": "43Ca", "quadrupole_coupling_size_MHz": 1.81, "highest_NQR_line_MHz": 0.346}, "Ca2": {"Vzz_1e21_V_per_m2": -1.83, "asymmetry": 0.75, "isotope": "43Ca", "quadrupole_coupling_size_MHz": 1.8, "highest_NQR_line_MHz": 0.363}, "Ca3": {"Vzz_1e21_V_per_m2": 1.57, "asymmetry": 0.72, "isotope": "43Ca", "quadrupole_coupling_size_MHz": 1.55, "highest_NQR_line_MHz": 0.314}, "Cu1": {"Vzz_1e21_V_per_m2": 2.79, "asymmetry": 0.81, "Vzz_axis": "at 89° to its shortest bond (to Cu)", "isotope": "63Cu", "quadrupole_coupling_size_MHz": 14.8, "highest_NQR_line_MHz": 8.18}, "Cu2": {"Vzz_1e21_V_per_m2": 3.3, "asymmetry": 0.68, "Vzz_axis": "at 88° to its shortest bond (to Cu)", "isotope": "63Cu", "quadrupole_coupling_size_MHz": 17.5, "highest_NQR_line_MHz": 9.43}}}, "structure": {"cell": {"a": 4.149, "b": 22.192, "c": 5.934}, "sites": [["Ca", "4a", 0, 0.056, -0.0023], ["Ca", "4a", 0, 0.2258, 0.2389], ["Ca", "4a", 0, 0.3958, 0], ["Cu", "4a", 0, 0.1733, 0.766], ["Cu", "4a", 0, 0.3466, 0.4726]], "relaxed_in": "r²SCAN+rVV10", "starting_structure": "a guess, made by putting other elements into another crystal's structure, and relaxing or resizing it with learned potentials"}, "ground_state": {"method": "r²SCAN+rVV10", "program": "dft", "energy_above_hull_meV_per_atom": 0, "magnetic_order": "none"}, "notes_on_the_results": {"notes": ["By Löwdin's projections, Cu1's d orbitals hold 9.78 electrons, and dxy + dx²−y² − (dxz + dyz)/2 − dz² is 0.00, with z along the axis of Vzz; Cu2's d orbitals hold 9.78 electrons, and dxy + dx²−y² − (dxz + dyz)/2 − dz² is 0.00, with z along the axis of Vzz. These counts move charge from anions to cations, so they compare only between sites with like neighbours, and to about 0.03 electron. A positive imbalance makes Vzz more positive, but uneven p orbitals, which aren't counted, often outweigh it.", "At Ca1, Ca2 and Ca3, a coarser mesh of k-points may change the gradient by up to a quarter, or by 0.04 × 10²¹ V/m² where it is small.", "Where the asymmetry is near 1, Vzz's sign and axis say little.", "The remaining notes are on the crystal's structure and ground state.", "Learned potentials relaxed some other structures of this formula and put them higher, and DFT didn't calculate them, so one may still be lower."]}, "run_times": {"this_property": ["r²SCAN+rVV10 single point with electric field gradients, 2 runs (10 atoms): 41 s (825 k-points) and 53 s (1,440 k-points) on 16 vCPUs (AMD EPYC).", "r²SCAN+rVV10 single point (10 atoms, 336 k-points): 33 s on 16 vCPUs (AMD EPYC).", "Together these used 34 vCPU-minutes."]}}